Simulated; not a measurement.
{"formula": "TaRu2P", "space_group": "Pnma", "property": "relaxed structure and formation energy", "method": {"name": "r²SCAN", "program": "dft", "known_error": "On compounds other than oxides and halides in our tests, it missed measured formation enthalpies by 0.06 eV per atom and volumes by 1.6% on average. Its competing phases and elements may have used any of our builds. Put on one zero, their energies agreed within 0.13 meV per atom in nine of ten, but about one magnetic run in fifty ended in another state."}, "notes": ["A learned potential took the relaxation's first steps, and DFT finished it. No distortion of lower symmetry was looked for, except any that an order of spins or orbitals brings, so the crystal may be unstable against one.", "The values with spin–orbit coupling rest on a further run, with no atom moved. All the others leave it out.", "The hull is built from a list of measured and predicted phases of these elements, in the same method. Most of those were relaxed by a learned potential and then loosely by DFT, which in a few left the potential's cell as it was.", "In our tests the cohesive energies of 22 transition metals missed by 0.4 eV per atom on average, and a compound carries its elements' errors in proportion.", "The states at the Fermi level are averaged over about 0.1 eV.", "A label such as Ru1 counts that element's sites, in the structure's order.", "The formation energy is relative to bcc Ta, hcp Ru and black P (measured enthalpies usually start from red P or else from white P, which lies higher).", "Our list of phases has no other structure of this formula, so none was compared."], "values": {"formation_energy_eV_per_atom": -0.668, "energy_above_hull_meV_per_atom": 0, "cohesive_energy_eV_per_atom": 6.65, "band_gap_eV": 0.0, "states_at_fermi_level_per_eV_per_atom": 0.3, "unenhanced_sommerfeld_coefficient_mJ_per_K2_per_mol_of_atoms": 0.7, "density_g_per_cm3": 12.26, "volume_Å3_per_atom": 14.02, "magnetic_order": "none", "formation_energy_with_spin_orbit_eV_per_atom": -0.666, "band_gap_with_spin_orbit_eV": 0.0, "states_at_fermi_level_with_spin_orbit_per_eV_per_atom": 0.31, "dimensions_of_bonding": 3, "is_polar": false, "nearest_neighbours_Å": {"Ru–P": 2.28, "Ta–P": 2.68}, "neighbours": {"Ta": "4 P (2 at 2.68 and 2 at 2.77 Å), 9 Ru at 2.73 to 3.12 Å and 2 Ta at 3.38 Å [1 more P at 3.36 Å]", "Ru1": "3 P (1 at 2.28 and 2 at 2.44 Å), 5 Ru (1 at 2.64, 2 at 2.75 and 2 at 2.80 Å) and 4 Ta (2 at 2.73 and 2 at 2.88 Å)", "Ru2": "2 P at 2.32 and 2.41 Å, 5 Ru (1 at 2.64, 2 at 2.73 and 2 at 2.75 Å) and 5 Ta (2 at 2.81, 1 at 2.85 and 2 at 3.12 Å)", "P": "5 Ru at 2.28 to 2.44 Å and 4 Ta (2 at 2.68 and 2 at 2.77 Å)"}, "lowest_mixture_of_other_formulas": [{"formula": "Ta2Ru5P", "space_group": "Pbam", "share_of_atoms": 0.444, "formation_energy_eV_per_atom": -0.479, "structure_is_by_analogy": true}, {"formula": "TaRuP", "space_group": "Pnma", "share_of_atoms": 0.417, "formation_energy_eV_per_atom": -0.846, "structure_is_from": "the Materials Project"}, {"formula": "Ru3P2", "space_group": "P-3m1", "share_of_atoms": 0.139, "formation_energy_eV_per_atom": -0.557, "structure_is_from": "Alexandria"}], "energy_above_that_mixture_meV_per_atom": -25}, "structure": {"cell": {"a": 6.17, "b": 3.906, "c": 9.306}, "sites": [["Ta", "4c", 0.2441, 0.25, 0.1762], ["Ru", "4c", 0.3404, 0.25, 0.4787], ["Ru", "4c", 0.4519, 0.25, 0.9028], ["P", "4c", 0.0751, 0.25, 0.8326]], "relaxed_in": "r²SCAN", "before_relaxation": {"source": "a guess, made by putting other elements into another crystal's structure, and relaxing or resizing it with learned potentials", "space_group": "Pnma", "cell": {"a": 6.13, "b": 3.893, "c": 9.358}, "sites": [["Ta", "4c", 0.2454, 0.25, 0.1752], ["Ru", "4c", 0.3454, 0.25, 0.4733], ["Ru", "4c", 0.4512, 0.25, 0.8985], ["P", "4c", 0.0763, 0.25, 0.8325]]}}, "notes_on_the_results": {"notes": ["Through its 4 P, Ta shares edges with 4 Ta and 4 Ru, and corners with 4 Ta (Ta–P–Ta 142°) and 12 Ru. Through its 3 P, Ru1 shares edges with 2 Ta and 2 Ru, and corners with 8 Ta and 8 Ru (Ru–P–Ru 69 to 127°). Through its 2 P, Ru2 shares edges with 2 Ta, and corners with 4 Ta and 8 Ru (Ru–P–Ru 69 to 127°).", "The relaxed crystal is itself among the listed phases, one built by analogy with a form of TaNi₂P.", "No lower state came from starting with parallel spins.", "It has no gap, as the valence and conduction bands overlap, by at least 0.50 eV.", "With spin–orbit coupling it has no gap, as the valence and conduction bands overlap by at least 0.48 eV. Without it there is none, as they overlap by at least 0.50 eV. The two overlaps come from different k-points, so a change in them needn't all be the coupling's."]}, "run_times": {"relaxation_and_ground_state": ["The learned potential PET-MAD, first guess at the structure, which DFT may not use (16 atoms): 14 s on 4 vCPUs (AMD EPYC).", "r²SCAN single point, 2 runs (16 atoms): 12 s (144 k-points, light settings) and 17 s (40 k-points, spin-polarised) on 4 vCPUs (AMD EPYC).", "r²SCAN single point, 3 runs (16 atoms): from 9 s (144 k-points, spin-polarised, light settings) to 16 s (384 k-points) on 16 vCPUs (AMD EPYC), summing to 36 s.", "r²SCAN relaxation (16 atoms, 168 k-points, 8 steps): 17 s on 16 vCPUs (AMD EPYC).", "r²SCAN single point with band energies, 3 runs (16 atoms, 210 k-points): from 10 s (bands at 24 k-points) to 29 s (bands at 572 k-points) on 16 vCPUs (AMD EPYC), summing to 55 s.", "r²SCAN single point with band energies (16 atoms, 210 k-points, bands at 15 k-points): 30 s on 4 vCPUs (AMD EPYC).", "r²SCAN single point with density of states (16 atoms, 108 k-points, 864-point k-mesh for the density of states): 17 s on 16 vCPUs (AMD EPYC).", "r²SCAN+SOC single point with density of states (16 atoms, 108 k-points, 864-point k-mesh for the density of states): 58 s on 16 vCPUs (AMD EPYC).", "r²SCAN+SOC single point with band energies (16 atoms, 108 k-points, bands at 14 k-points): 22 s on 16 vCPUs (AMD EPYC).", "Together these used 60 vCPU-minutes."]}}